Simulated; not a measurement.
{"step": "Ni(tmeda)Cl2* + Al(CH3)3* → Ni(tmeda)Cl* + Al(CH3)3Cl*", "abbreviations": {"tmeda": "tetramethylethylenediamine, C6H16N2"}, "face": "Ni₂Al₃(10-11)", "about": "Part of a network of reactions for the thermal atomic layer deposition of Ni2Al3 on itself. The slab was cut from the crystal at rev-vdW-DF2's lattice (a = 4.023, c = 4.895 Å), and is 8.5 Å thick, with its lowest 56% of atoms held and Al outermost. In rev-vdW-DF2 it had the lowest surface energy of 27 endings of 9 low-index faces that aren't polar, each in its smallest cell, at chemical potentials midway between those of the film's equilibria with its two neighbouring solids. In rev-vdW-DF2's tests of this slab with Cl, CO and an adatom, a finer k-mesh than the energies' moved an energy of adsorption by up to 0.01 eV (0.9%), a wider cell (where the site was the same) by 0.01 eV (0.9%), and more held layers by 0.04 eV (2.9%), where the percentages are of those energies' mean size.", "method": "Plane-wave PAW DFT in our DFT code. rev-vdW-DF2 made the structures and vibrations, from starts that learned potentials proposed, and r²SCAN+rVV10, optB88-vdW and RPBE are single points on those structures. optB88-vdW is close kin to rev-vdW-DF2, so their agreement shows little, and RPBE has no dispersion, so it binds large fragments too weakly. A star marks what is adsorbed. Each fragment is alone in its cell on a clean face, where a film that grows is crowded and rough. Energies are electronic, with no zero-point energy unless they say so. The slab is Al96Ni48, with its lowest 80 atoms held, in a cell of 1.93 nm² by 27.5 Å, with a dipole correction. Its k-mesh is 2×2 shifted for structures and 3×3 for energies, which are extrapolated from a Gaussian smearing of 0.2 eV. Each energy had a search for lower electronic states. rev-vdW-DF2's also tested for a magnet, and the other methods have spin only where it found one. Wavenumbers are with the slab held still, so by the reduced mass the stretch of a bond to one of its atoms is too low, by up to about half where that atom is much the lighter. Reactants and products are each at their lowest found, and apart, from runs that aren't among those timed here. For a metal complex that any cycle doses, a whole silane, H2, O2, O3 and N2O, that is only among the forms in which it lands from the gas. Atoms count as bonded within 1.22 times the sum of their covalent radii plus 0.1 Å, and hollows of different stacking aren't told apart.", "search": "The learned potential PET-MAD began 36 scans and 80 guesses with the bonds half made, and refined the lowest, which it also tried at 24 other places. Another learned potential climbed from 32 copies of the lowest tops. DFT tried 3 of the lowest paths, and a lower one may exist. Moves between sites and conformers are taken to be faster than the step. One calculator jumped between all these structures, which is the likely cause of any warning on its trajectory's energy.", "known_errors": ["Against 15 barriers of small molecules on Ru, Rh, Ir and NiAl, derived from measurements (three are those of functionals that match molecular beams, one of them RPBE), the mean absolute error was 0.41 eV (46% of the mean size) in rev-vdW-DF2, 0.50 (55%) in r²SCAN+rVV10, 0.35 (39%) in optB88-vdW and 0.16 (18%) in RPBE. On average rev-vdW-DF2 put the 7 from the gas 0.56 eV (77%) too low, the 5 splittings on the surface 0.29 eV (31%) too low and the 3 recombinations 0.28 eV (22%) too high. In rev-vdW-DF2, 29 differences between them of over 0.2 eV (0.87 on average) were 58% off, and 86% had the right sign. So rev-vdW-DF2 missed our pass mark (0.2 eV and 25%, with differences under 50% off and 85% right in sign). RPBE met it. Trends between faces are barely tested. No measured case had a halogen, a precursor or a large ligand, or was on Mo or a silicide.", "In all 26 whole reactions that were checked against tabulated enthalpies (of metal halides, carbonyls and RuO₄), all four methods put the way from the gaseous precursor to the film too far uphill, by a mean 1.6 to 1.9 eV a molecule (47% to 57% of the mean size). Their spread doesn't show this error, and how it's shared among the steps is unknown.", "A random 162 steps were searched again on PET-MAD alone, about three times as hard and from another seed. In rev-vdW-DF2 its top was over 0.1 eV lower (about 14% of a typical barrier) in 24, and that much higher in 11. Only 10 of the lower ones were converged saddles that lead to the products, and those were at most 0.5 eV lower.", "As a test of the program alone, VASP made r²SCAN+rVV10 single points on the same structures for 1099 steps of smaller fragments without spin. Its barriers differed from our DFT code's by a mean 0.004 eV (0.6% of their mean size), and by at most 0.03."], "outcome": "On the lowest proposed path DFT couldn't converge this step's saddle, so the barrier is only an estimate, which may be too high or too low. The top is no stationary point: DFT relaxed it with its reacting coordinates held where PET-MAD's path was highest, and with springs on any other bond within the adsorbate that was about to part. ", "reaction_energy_eV": {"rev-vdW-DF2": -0.29, "r²SCAN+rVV10": -0.29, "optB88-vdW": -0.34, "RPBE": -0.63, "range": "0.34 eV, 88% of their mean size (0.05 eV without RPBE)", "signs": "agree"}, "in_rev-vdW-DF2": {"apart": {"Ni(tmeda)Cl2*": "Ni to 4 Al; N to 1 Al; Cl to 1 Al (×2)", "Al(CH3)3*": "Al to 4 Al; C to 1 Al", "Al(CH3)3Cl*": "C to 1 Al; Cl to 1 Al", "Ni(tmeda)Cl*": "Ni to 4 Al; N to 1 Al; Cl to 1 Al"}, "at_the_top": {"bonds_to_the_slab_Å": {"Ni1–Al(s)": [2.37, 2.38, 2.47, 2.5], "Cl26–Al(s)": [2.28], "Cl27–Al(s)": [2.41, 2.81], "Al28–Al(s)": [2.75, 2.79], "C29–Al(s)": [2.18]}, "own_bonds_Å": {"C2–N6": 1.46, "N6–C7": 1.46, "N6–C11": 1.46, "C11–C14": 1.52, "Ni1–N17": 2.12, "C14–N17": 1.49, "N17–C18": 1.49, "N17–C22": 1.48, "Ni1–Cl26": 2.47, "Al28–C29": 2.22, "Al28–C33": 1.99, "Al28–C37": 1.98}, "bader_charge_e": -3.14, "bader_charges_e": {"Ni1": -1.21, "C2": 0.33, "N6": -0.95, "C7": 0.34, "C11": 0.33, "C14": 0.3, "N17": -0.93, "C18": 0.28, "C22": 0.28, "Cl26": -0.77, "Cl27": -0.81, "Al28": 1.95, "C29": -0.88, "C33": -0.7, "C37": -0.69}, "work_function_eV": {"clean": 3.88, "with_it": 3.62}, "largest_move_of_a_slab_atom_Å": 0.3, "wavenumbers_cm-1": "43i 37 41 48 49 60 64 83 86 90 95 96 101 104 120 126 138 141 143 152 162 168 172 192 207 213 223 237 241 253 257 274 286 292 310 334 352 378 387 424 440 466 535 563 571 593 609 627 671 677 687 755 793 903 933 982 1004 1025 1034 1072 1083 1090 1124 1132 1155 1157 1179 1193 1213 1223 1249 1275 1298 1349 1367 1368 1376 1384 1389 1390 1396 1397 1402 1407 1412 1420 1423 1427 1432 1437 1441 1447 1449 1454 1456 2752 2800 2812 2872 2875 2878 2882 2892 2912 2933 2933 2942 2950 2956 2970 2979 2985 3003 3009 3010 3015 3016 3020 3026 3081", "structure_Å": "Ni1 0.00 0.00 1.56; C2 0.34 -3.93 4.48; H3 -0.27 -4.84 4.24; H4 0.97 -4.17 5.35; H5 1.00 -3.72 3.63; N6 -0.48 -2.77 4.77; C7 -1.30 -2.99 5.95; H8 -1.86 -2.08 6.21; H9 -0.66 -3.25 6.80; H10 -2.04 -3.82 5.80; C11 -1.27 -2.41 3.60; H12 -2.07 -3.18 3.41; H13 -0.61 -2.46 2.72; C14 -1.96 -1.05 3.61; H15 -2.70 -1.05 2.79; H16 -2.52 -0.90 4.55; N17 -1.08 0.13 3.38; C18 -0.14 0.32 4.52; H19 0.48 1.20 4.33; H20 -0.72 0.48 5.45; H21 0.48 -0.57 4.64; C22 -1.96 1.33 3.34; H23 -2.49 1.45 4.31; H24 -2.71 1.21 2.55; H25 -1.36 2.22 3.15; Cl26 2.01 -1.14 2.43; Cl27 1.26 2.78 2.24; Al28 2.56 6.11 2.34; C29 2.94 8.29 2.34; H30 3.82 8.95 2.25; H31 3.09 7.87 3.36; H32 2.03 8.91 2.41; C33 0.66 6.26 2.91; H34 0.14 7.17 2.54; H35 0.01 5.40 2.68; H36 0.68 6.35 4.01; C37 3.87 5.32 3.61; H38 3.90 4.22 3.50; H39 4.89 5.70 3.43; H40 3.59 5.55 4.65; Al(s) -0.90 -1.52 -0.03; Al(s) 1.19 1.64 0.11; Al(s) -1.41 1.11 0.02; Al(s) 1.77 -1.00 0.16; Al(s) 0.97 4.36 -0.06; Al(s) 3.55 5.11 -0.02; Al(s) 3.08 7.83 0.22"}}, "notes": ["Whatever has over nine atoms other than H is in a wider cell than the rest. Each energy is taken against its own cell's clean slab."], "run_times": ["a search for a fragment's poses with the learned potential PET-MAD (171 atoms): 2,058 s on 16 vCPUs (Intel Xeon).", "a search for a step's saddles with the learned potential PET-MAD (184 atoms): 6,933 s on 16 vCPUs (AMD EPYC).", "rev-vdW-DF2 search for a saddle and its ends in our DFT code, with the learned potential PET-MAD choosing the steps, 2 runs (184 atoms): 2,823 to 7,582 s each on 16 vCPUs (Intel Xeon).", "rev-vdW-DF2 relaxation of a slab in our DFT code (144 atoms): 128 s on 16 vCPUs (Intel Xeon).", "rev-vdW-DF2 single point on a slab in our DFT code, with a search for lower electronic states, 2 runs (144 atoms): 99 to 707 s each on 16 vCPUs (AMD EPYC, Intel Xeon).", "r²SCAN+rVV10 single point on a slab in our DFT code, with a search for lower electronic states, 2 runs (144 to 184 atoms): 380 to 702 s each on 16 vCPUs (Intel Xeon).", "optB88-vdW single point on a slab in our DFT code, with a search for lower electronic states, 2 runs (144 to 184 atoms): 102 to 168 s each on 16 vCPUs (AMD EPYC, Intel Xeon).", "RPBE single point on a slab in our DFT code, with a search for lower electronic states, 2 runs (144 to 184 atoms): 76 to 272 s each on 16 vCPUs (AMD EPYC, Intel Xeon).", "searches for saddles and their ends with a learned potential, and not DFT (184 atoms): 20 s on one shared H100.", "a run of our DFT code that needed more memory (184 atoms): 672 s on 16 vCPUs (Intel Xeon).", "rev-vdW-DF2 single point on a slab in our DFT code, with a search for lower electronic states (184 atoms): 299 s on 32 vCPUs (AMD EPYC).", "rev-vdW-DF2 force constants of an adsorbate by finite differences in our DFT code, 7 runs (184 atoms): 1,094 to 5,453 s each on 16 vCPUs (AMD EPYC, Intel Xeon)."]}